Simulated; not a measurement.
{"material": "amorphous Ga₁₈Te₈₂", "family": "selector and phase-change alloys", "design": {"base": "Te", "second": "Ga", "second_percent": 18, "third": null, "third_percent": 0, "fourth": null, "fourth_percent": 0}, "nominal_atomic_percent": {"Ga": 18.0, "Te": 82.0}, "method": "A learned potential (a NEP) made 4 melts of about 100 atoms at 1400 K. The DFT code then cooled them on r²SCAN+rVV10's own forces, from 1200 to 300 K at 14 K/ps under 0.3 GPa, at Γ, with large-core PAW datasets, a cutoff of 300 eV, a smearing of 0.15 eV, steps of 12 fs and a loose convergence of the electrons. It then relaxed the atoms and the volume at 0 K, with its usual datasets. The load was chosen to bring six trial glasses near their measured densities when a learned potential cooled them. So fast a quench leaves more disorder than a real glass has, and the composition may really crystallise or unmix. The DFT code calculated the cells in r²SCAN+rVV10 at Γ, without spin. A cell counts as relaxed if no force is over 0.15 eV/Å. A learned potential proposes how the ions follow a strain or a field, and directions in which it slides are pinned. That can leave one cell's modulus a fifth too high. The moduli are Voigt's averages, an upper bound. Neighbours are counted within 0.4 Å of the sum of their covalent radii but not across four-membered rings, and their means are over the atoms. The mean bond length averages each kind of bond's median. The formation energy is from the elements' crystals, in the same build and at the same cutoff but on their own k-meshes, with no correction. The electrons' responses are plain r²SCAN's. ε∞ and the Born charges are by perturbation theory, on a shifted 2×2×2 mesh. The spectrum is the DFT code's, of independent electrons on a 2×2×2 mesh, with the empty bands raised by HSE06's shift. Tauc's line is fitted where α is 100,000 to 400,000 per cm. The index is at 1550 nm, from that spectrum alone. The index leaves out the defects' absorption, below the Tauc gap or under 0.25 eV in r²SCAN. From that cut up to the foot of the range of Tauc's fit, or to 0.2 eV above the cut if that is higher, ε₂ is capped by a curve of Tauc's form, (1 − cut/E)², which is scaled to meet the spectrum there, so that ε₂ falls to zero with no step. That shape is a choice. The index's standard error holds the cut and the cap still. A nearly gapless cell's index can be a fifth from the others'. The gap between a cell's HSE06 levels is left out where its gap at Γ in r²SCAN+rVV10 is under 0.25 eV, as such a cell may have a lower state with spin. In plain r²SCAN the mean gap of the cells whose HSE06 gaps are given is 0.77 eV at Γ, but 0.64 eV on the spectrum's mesh, so a gap at Γ can overstate a cell's band gap.", "check_against_measurements": "None of these values has been checked against measurements.", "density_g_per_cm3": {"mean": 5.455, "standard_error": 0.024, "cells": 4}, "youngs_modulus_gpa": null, "refractive_index": {"mean": 3.898, "standard_error": 0.049, "cells": 4}, "static_dielectric_constant": {"mean": 25.613, "standard_error": 1.996, "cells": 3}, "tauc_gap_ev": {"mean": 0.845, "standard_error": 0.073, "cells": 4}, "mean_coordination": {"mean": 2.655, "standard_error": 0.022, "cells": 4}, "mean_bond_length_angstrom": {"mean": 2.729, "standard_error": 0.004, "cells": 4}, "formation_energy_ev_per_atom": {"mean": -0.069, "standard_error": 0.001, "cells": 4}, "reuss_lower_bound_on_youngs_modulus_gpa": null, "neighbours": {"Ga": {"Ga": {"number": 0.028, "median_distance_angstrom": 2.408}, "Te": {"number": 3.972, "median_distance_angstrom": 2.641}}, "Te": {"Ga": {"number": 0.872, "median_distance_angstrom": 2.641}, "Te": {"number": 1.488, "median_distance_angstrom": 2.834}}}, "spectrum": {"note": "Near and below the gap it includes the defect states that so fast a quench leaves. There one cell's transition can dominate, and so coarse a mesh can exaggerate it.", "photon_energy_ev": [0.3, 0.8, 1.3, 1.8, 2.3, 2.8, 3.3, 3.8], "epsilon_2": [0.0, 1.477, 5.391, 11.714, 15.423, 15.161, 13.082, 10.334]}, "each_cells_hse06_gap_between_levels_at_gamma_ev": [1.032, 1.03, null, 1.251], "hse06_shift_of_the_spectrum_ev": 0.332, "each_cells_refractive_index": [3.873, 3.965, 3.984, 3.768], "notes_on_the_results": {"why_null": "Values of youngs_modulus_gpa and reuss_lower_bound_on_youngs_modulus_gpa that aren't known to be sound are left out.", "remarks": ["Cell 3 gave no response to a field. Its gap in r²SCAN is under 0.25 eV, at Γ or on a 2×2×2 mesh, which is too narrow for a response to a field.", "HSE06's highest filled and lowest empty levels at Γ may be a defect's.", "HSE06's shift is how much further apart it puts the six levels on each side of the gap, on average, than r²SCAN does.", "Tauc's line is fitted to the cells' mean r²SCAN spectrum of independent electrons, raised by HSE06's shift, where α is 100,000 to 400,000 cm⁻¹.", "The cells that have a spectrum have a mean density of 5.455 g/cm³.", "The index depends on the place and the shape of its cut. With a linear ramp from 0.2 eV below the cut to 0.2 eV above it, in place of the cap, it would be 3.936."]}, "run_times": ["melt and quench on a learned NEP in LAMMPS, and an anneal on PET-MAD-S 1.6, of which only 4 hot melts are used here, 6 runs (100 atoms): 613 to 1,410 s each on 4 vCPUs (AMD EPYC, Intel Xeon).", "r²SCAN+rVV10 dynamics in the DFT code, for one of a quench's four stages, 16 runs (100 atoms): 187 to 234 s each on one H100.", "r²SCAN+rVV10 relaxation, 4 runs (100 atoms): 162 to 267 s each on 8 vCPUs (AMD EPYC, Intel Xeon).", "r²SCAN optical spectrum and HSE06 levels in the DFT code, 4 runs (100 atoms): 218 to 626 s each on 16 vCPUs (AMD EPYC, Intel Xeon).", "r²SCAN+rVV10 elastic constants in the DFT code, with the ions' moves proposed by the learned potential PET-MAD-S 1.6, 4 runs (100 atoms): 201 to 632 s each on 16 vCPUs (AMD EPYC, Intel Xeon).", "r²SCAN response to a field in the DFT code, 3 runs (100 atoms): 23 to 26 s each on one H100.", "r²SCAN+rVV10 force constants in the DFT code, along moves proposed by the learned potential PET-MAD-S 1.6, 3 runs (100 atoms): 170 to 253 s each on 16 vCPUs (AMD EPYC, Intel Xeon)."]}